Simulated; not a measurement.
{"formula": "Mg6ZnGa5", "space_group": "Cmmm", "property": "relaxed structure and formation energy", "method": {"name": "r²SCAN", "program": "dft", "known_error": "On alloys and other crystals with few anions or none in our tests, it missed measured formation enthalpies by 0.05 eV per atom and volumes by 1.5% on average. Its competing phases and elements may have used any of our builds. Put on one zero, their energies agreed within 0.13 meV per atom in nine of ten, but about one magnetic run in fifty ended in another state."}, "notes": ["The hull is built from a list of measured and predicted phases of these elements, in the same method. Most of those were relaxed by a learned potential and then loosely by DFT, which in a few left the potential's cell as it was.", "The states at the Fermi level are averaged over about 0.1 eV.", "A label such as Mg1 counts that element's sites, in the structure's order.", "The formation energy is relative to hcp Mg, hcp Zn and α-Ga.", "Our list of phases has no other structure of this formula, so none was compared."], "structure": {"cell": {"a": 4.237, "b": 12.734, "c": 8.109}, "sites": [["Mg", "4k", 0, 0, 0.2529], ["Mg", "8n", 0, 0.3334, 0.2439], ["Zn", "2b", 0.5, 0, 0], ["Ga", "2c", 0.5, 0, 0.5], ["Ga", "4i", 0, 0.16, 0], ["Ga", "4j", 0, 0.1705, 0.5]], "relaxed_in": "r²SCAN", "before_relaxation": {"source": "a calculated one from the Alexandria database", "space_group": "Cmmm", "cell": {"a": 4.386, "b": 13.018, "c": 7.995}, "sites": [["Mg", "4k", 0, 0, 0.2473], ["Mg", "8n", 0, 0.3332, 0.2448], ["Zn", "2b", 0.5, 0, 0], ["Ga", "2c", 0.5, 0, 0.5], ["Ga", "4i", 0, 0.1651, 0], ["Ga", "4j", 0, 0.1686, 0.5]]}}, "values": {"formation_energy_eV_per_atom": -0.115, "energy_above_hull_meV_per_atom": 55, "cohesive_energy_eV_per_atom": 2.28, "band_gap_eV": 0.0, "states_at_fermi_level_per_eV_per_atom": 0.33, "unenhanced_sommerfeld_coefficient_mJ_per_K2_per_mol_of_atoms": 0.79, "density_g_per_cm3": 4.25, "volume_Å3_per_atom": 18.23, "magnetic_order": "none", "dimensions_of_bonding": 3, "is_polar": false, "nearest_neighbours_Å": {"Mg–Ga": 2.89, "Mg–Zn": 2.9, "Ga–Ga": 2.93}, "neighbours": {"Mg1": "6 Ga (2 at 2.89, 2 at 2.92 and 2 at 2.95 Å), 2 Zn at 2.95 Å and 4 Mg at 3.00 Å [cuboctahedron]", "Mg2": "7 Ga at 2.90 to 2.97 Å, 1 Zn at 2.90 Å and 4 Mg at 3.00 Å [cuboctahedron]", "Zn": "8 Mg (4 at 2.90 and 4 at 2.95 Å) and 4 Ga at 2.94 Å [cuboctahedron]", "Ga1": "8 Mg (4 at 2.92 and 4 at 2.97 Å) and 4 Ga at 3.03 Å [cuboctahedron]", "Ga2": "8 Mg (2 at 2.89, 4 at 2.90 and 2 at 2.96 Å), 2 Zn at 2.94 Å and 2 Ga at 3.12 Å [cuboctahedron]", "Ga3": "4 Ga (2 at 2.93 and 2 at 3.03 Å) and 8 Mg (2 at 2.94, 2 at 2.95 and 4 at 2.97 Å) [cuboctahedron]"}, "lowest_mixture_of_other_formulas": [{"formula": "MgGa", "space_group": "Cmcm", "share_of_atoms": 0.75, "formation_energy_eV_per_atom": -0.173, "structure_is_by_analogy": true}, {"formula": "Mg2Ga", "space_group": "P-62c", "share_of_atoms": 0.125, "formation_energy_eV_per_atom": -0.154, "structure_is_from": "the Materials Project"}, {"formula": "MgZn2", "space_group": "P6_3/mmc", "share_of_atoms": 0.125, "formation_energy_eV_per_atom": -0.165, "structure_is_from": "the Materials Project"}], "energy_above_that_mixture_meV_per_atom": 55}, "notes_on_the_results": {"notes": ["DFT reaches this structure both by itself and after a learned potential has taken the relaxation's first steps. No distortion of lower symmetry was looked for, except any that an order of spins or orbitals brings, so the crystal may be unstable against one.", "No moments survive from a start with parallel spins."]}, "run_times": {"relaxation_and_ground_state": ["The learned potential PET-MAD, first guess at the structure, which DFT may not use (12 atoms): 19 s on 4 vCPUs (AMD EPYC).", "r²SCAN single point, 5 runs (12 atoms): from 9 s (144 k-points, light settings) to 26 s (384 k-points) on 4 vCPUs (AMD EPYC), summing to 84 s.", "r²SCAN relaxation, 3 runs (12 atoms): from 15 s (162 k-points, 7 steps) to 24 s (384 k-points, 8 steps) on 16 vCPUs (AMD EPYC), summing to 54 s.", "r²SCAN relaxation (12 atoms, 72 k-points, 8 steps): 22 s on 4 vCPUs (AMD EPYC).", "r²SCAN single point with band energies (12 atoms, 216 k-points, bands at 187 k-points): 13 s on 16 vCPUs (AMD EPYC).", "Together these used 26 vCPU-minutes."]}}